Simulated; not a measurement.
{"formula": "NaTlZrCl6", "space_group": "P-31c", "property": "Bader charges", "method": {"name": "r²SCAN+rVV10, with Bader's analysis of the density", "program": "our DFT code", "known_error": "In our tests on over 100 crystals, our DFT code's and VASP's mean charges of an element differed by 0.01 e in the median, and by about 0.3 e at most, in perchlorates, where our DFT code's match a calculation with all the electrons."}, "notes": ["A Bader charge is not an oxidation state: in a salt it's usually smaller, and in an alloy it also counts how the atoms share the space.", "Our own script averages the atoms' charges, and gives any maximum of the density on a bond between two like atoms of a non-metal or metalloid to those atoms.", "The values leave out spin–orbit coupling.", "The remaining notes are on the crystal's structure and ground state.", "The gap of a halide in r²SCAN+rVV10 is typically 25 to 35% too narrow, by our tests."], "values": {"mean_charges_e": {"Na": 0.88, "Tl": 0.8, "Zr": 2.46, "Cl": -0.69}, "mean_basin_volumes_Å3": {"Na": 9.1, "Tl": 32.4, "Zr": 11.7, "Cl": 34.3}}, "structure": {"cell": {"a": 6.933, "c": 12.784}, "sites": [["Na", "2c", "1/3", "2/3", 0.25], ["Tl", "2b", 0, 0, 0], ["Zr", "2d", "2/3", "1/3", 0.25], ["Cl", "12i", 0.0304, 0.3904, 0.637]], "relaxed_in": "r²SCAN+rVV10", "starting_structure": "a calculated one from the Alexandria database"}, "ground_state": {"method": "r²SCAN+rVV10", "program": "our DFT code", "energy_above_hull_meV_per_atom": 32, "magnetic_order": "none"}, "notes_on_the_results": {"notes": ["The basins leave out 3% of the cell, where the density is under 0.001 electrons per bohr³."]}, "run_times": {"this_property": ["Our DFT code, r²SCAN+rVV10 single point with Bader charges (18 atoms, 75 k-points): 35 s on 4 vCPUs (Intel Xeon)."]}}